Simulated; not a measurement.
{"formula": "Ni2TiAl", "space_group": "Fm-3m", "property": "relaxed structure and ground state", "method": {"name": "PBE0", "program": "dft", "in_general": "The crystal is relaxed with density functional theory in a plane-wave PAW code, using PBE0, a hybrid functional with a quarter of exact exchange, with spin. DFT starts from a learned potential's guess (PET-MAD or PET-OMat) where that lies near the starting structure, and from the starting structure too where the guess goes far. A few collinear magnetic orders are tried wherever a moment survives, and the relaxation keeps the starting symmetry unless such an order lowers it. All this is at 0 K, for perfectly ordered crystals, without zero-point energy, spin–orbit coupling, a Hubbard U or long-range dispersion forces. Here r²SCAN relaxes each crystal first and searches its magnetic orders. PBE0 then relaxes it again on a coarser k-mesh, and its energy is corrected to the usual mesh by the change that r²SCAN shows between the two. In HSE06, where we tested it, that leaves an error of about 2 meV per atom in an insulator, and up to 20 in a metal. Where both functionals give a crystal no moments and a gap of over 0.15 eV, and r²SCAN shows that the coarser mesh displaces its structure, that is corrected in the same way.", "caveats": ["Elemental Ni's magnetic order and energy are in doubt, since its d orbitals have several states. In our tests in HSE06, a ferromagnet of lower symmetry lay 0.05 eV per atom below the cubic one that was compared."]}, "notes": ["PBE0 began from r²SCAN's result, and ran on a coarser k-mesh. Its energy is corrected to the usual mesh by the change that r²SCAN shows between the two, which in a metal leaves it uncertain by 5 to 20 meV per atom.", "Elemental Ni's magnetic order and energy are in doubt, since its d orbitals have several states. In our tests in HSE06, a ferromagnet of lower symmetry lay 0.05 eV per atom below the cubic one that was compared."], "values": {"volume_Å3_per_atom": 12.47, "density_g_per_cm3": 6.4, "band_gap_eV": 0.0, "magnetic_order": "ferromagnetic", "net_spin_moment_μB_per_formula_unit": 0.69, "largest_atomic_spin_moment_μB": 0.23}, "structure": {"cell": {"a": 5.843}, "sites": [["Ni", "8c", 0.25, 0.25, 0.25], ["Ti", "4a", 0, 0, 0], ["Al", "4b", 0.5, 0.5, 0.5]], "relaxed_in": "PBE0", "starting_structure": "a calculated one from the Materials Project", "before_relaxation": {"space_group": "Fm-3m", "cell": {"a": 5.845}, "sites": [["Ni", "8c", 0.25, 0.25, 0.25], ["Ti", "4a", 0, 0, 0], ["Al", "4b", 0.5, 0.5, 0.5]]}}, "notes_on_the_results": {"notes": ["Relaxed Ni₂TiAl: space group Fm-3m, 4 atoms in the primitive cell, 12.47 Å³ per atom, 6.40 g/cm³", "Neighbours: Ni has 4 Al at 2.53 Å, 4 Ti at 2.53 Å and 6 Ni at 2.92 Å. Ti has 8 Ni at 2.53 Å and 6 Al at 2.92 Å. Al has 8 Ni at 2.53 Å and 6 Ti at 2.92 Å.", "Formation energy: −0.639 eV per atom, from fcc Ni (space group Fm-3m, antiferromagnetic in the lowest state that our search found in PBE0, unlike the real metal), ω-Ti (space group P6/mmm; PBE0 puts this form 12 meV per atom lower than hcp Ti) and fcc Al (space group Fm-3m).", "Magnetism: ferromagnetic, with a net moment of 0.69 μB per formula unit (μ₀M = 0.160 T). The moments within atomic spheres, whose radii are about 0.4 of each atom's shortest bond and so grow with it, are Ni 0.23, Ti 0.18 μB. r²SCAN gives smaller moments or none. These came from a start with parallel high spins in PBE0, which ended 12 meV per atom below its run from r²SCAN's state, before any atom moved. Opposed spins of that size weren't tried, so they may lie lower.", "The d or f electrons can settle in several states. Started with a U on them, they end 12 meV per atom lower than from the usual start, before PBE0 moves any atom, and that state is given. The U itself isn't in the result. In a metal so small a difference may come from the coarse k-mesh, so the other state may be the lower.", "r²SCAN had relaxed the crystal to 12.49 Å³ per atom.", "Band gap (PBE0): none, so it is a metal."]}, "run_times": {"this_calculation": ["r²SCAN single point, 20 runs: from 3 s (4 atoms, 9×9×9 k-mesh, spin-polarised, light settings) to 22 s (8 atoms, 2,048 k-points, spin-polarised) on 4 vCPUs, summing to 3.0 min.", "r²SCAN single point (8 atoms, 432 k-points, spin-polarised, light settings): 8 s on 16 vCPUs (Intel Xeon).", "r²SCAN relaxation, 3 runs (4 atoms, 5 steps): from 10 s (9×9×9 k-mesh, spin-polarised) to 12 s (16×16×16 k-mesh) on 4 vCPUs (Intel Xeon), summing to 34 s.", "PBE0 single point, 3 runs (4 atoms, 432 k-points): from 30 s to 1.8 min (spin-polarised) on 16 vCPUs, summing to 3.1 min.", "PBE0 relaxation (4 atoms, 432 k-points, spin-polarised, 3 steps): 1.7 min on 16 vCPUs (AMD EPYC).", "Together these used 93 vCPU-minutes."]}}